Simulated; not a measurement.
{"film": "amorphous In–Ga–Zn oxide (In:Ga:Zn = 2:1:1)", "defect": "one added H", "series": "Added H atoms in amorphous In–Ga–Zn oxide (In:Ga:Zn = 2:1:1), from site to site", "method": "Plane-wave PAW DFT in our DFT code, at the one k-point (¼, ¼, ¼) and at the film's own fixed lattice. r²SCAN found the structures, with the middle of a smooth cutoff at 330 eV in the searches and then at 540 eV. HSE06, DD-PBE0 and HISS are single points at those structures, at 510 eV. DD-PBE0 has 1/ε∞ = 0.267 of exact exchange, by the film's calculated ε∞, and HISS is a double range-separated hybrid. An even number of electrons was relaxed without spin, and then tested for a lower magnetic state in r²SCAN, but in the hybrids only at saddles with a narrow gap. \"HSE06, relaxed\" is no single point, but has each structure converged again in HSE06. At each charge DFT relaxed starting structures about the site, and for a full shell that stayed there a learned potential proposed more. The lowest form at the site was taken, which needn't be the lowest in the cell. Where hops were searched, it then settled, step by step, into any lower minimum that it reaches with its electrons kept, either over less than 0.2 eV or, if that minimum is no hop away, by a way no higher than its lowest hop. Values are for the settled form unless they say otherwise. H was searched throughout one sphere, of radius 3.5 Å about an O, so its forms lie at different places. At +1 it's a hydroxyl. At −1 it was searched as H⁻ on metal, and separately as a hydroxyl beside two electrons that metals trap within 4.2 Å of the H, and a level takes the lower of those in each method unless it says otherwise. That second search mostly began by drawing two metals together as the O between them made way. It had no learned potential, hops or settling, so how fast its form arises is unknown, and charge 0 wasn't started from it. A formation energy has the Fermi level at the conduction edge, counts O from ½O₂ and H from ½H₂ at rest, and has Kumagai and Oba's correction for a charge's images. A level (q/q′) is the Fermi level at which those charges tie. Levels are counted from the same method's conduction edge in the perfect cell, with its atoms at rest, so a negative one is in the gap and a positive one in the band. That edge is at Γ, from a 2×2×2 mesh. Electrons that spread over more than a quarter of the atoms are the band's, and give no value. Atoms' shares and charges, lengths and harmonic wavenumbers are r²SCAN's. A free energy adds the ideal gas and three modes for each atom that comes or goes, and no other change in the film's vibrations or edges. To see whether the glass itself had relaxed, each full shell's form was undone, with any missing O put back in the best of up to 25 holes. A form one hop away wasn't, and may include such a gain. It's the end of one of the lowest few hops, and others may end lower. In, Ga and Zn count as bonded to O within 2.65, 2.35 and 2.5 Å, and to H within 2.45, 2.2 and 2.25. A bond to O is broken or made if it passes that by 0.15 Å on both sides. Coordinates are in Å from the O, the vacant site, the H or the middle of two H.", "film's_making": "The film is modelled by 8 cubic, periodic and stoichiometric cells of 171 atoms, with no surface and no hydrogen of their own. A learned potential cooled each from a melt, at 10 K/ps from 1,900 to 700 K, at no pressure. r²SCAN relaxed the cells to zero pressure, though a cube keeps a shear stress of about 1 GPa, and aged them: it put a vacancy (neutral, and +2) or a proton at each O, or a hydride beside each metal atom, relaxed, undid that and relaxed again, and kept any form that was over 0.04 eV lower with no O–O or metal–metal bond. A wider search can still find lower ones. A sputtered or ALD film isn't made so, and its structure may differ.", "known_errors": "At 34 sites r²SCAN's search was repeated with twice the effort and another seed. Of their 60 forms, 49 kept their energy within 0.05 eV. Seven came out lower, by up to 0.4 eV (about 30% of r²SCAN's gap), and four higher, by up to 0.75. Forms in five compositions were relaxed again in cells eight times as large, in r²SCAN at the lower cutoff and with no new search. Some bare vacancies then gave their electrons to the band, and fell by 0.4 to 1.5 eV (30% of r²SCAN's gap or more), so the small cell can hold forms that a film wouldn't. They were all three neutral ones whose filled level lay within 0.3 eV of the conduction edge, three of 13 from there to 0.7, and seven of nine at +1 within 0.6, but none of 13 deeper forms. With electrons kept at the defect, 39 levels moved by 0.05 eV (root mean square; 4% of that gap), and 81 formation energies by 0.06, but 20 others, in which more than five atoms move over 0.5 Å, by 0.18 (15%). At the same structures, 16 r²SCAN levels differed in VASP by 0.04 eV, and 40 formation energies by 0.07 (root mean squares; 3 and 5% of the gap). From each method's conduction edge, 29 levels lay on average 0.57 eV higher in r²SCAN than in the RPA with G₀W₀'s edge, and 0.40 higher in HSE06 (19 and 14% of G₀W₀'s gap). DD-PBE0's and HISS's differed from the RPA's by 2 and 5% of it (root mean squares), though their gaps are 17% wider. Those tests were made before the hydroxyl was searched at −1. With about twice the starts its energy stayed within 0.05 eV at 17 of 24 sites, fell at six, by up to 0.3 eV (about 25% of r²SCAN's gap), and rose at one, by 0.4. A site then also starts from the whole cell's other minima, which lowered about one in eight, by a median of 0.3 eV and up to 1.2. Others may be missed by as much. In cells eight times as large, 20 forms with two electrons trapped beside one H were relaxed again too. Five of the nine whose filled level lay over r²SCAN's conduction edge or within 0.3 eV of it gave them to the band, but none of 11 deeper ones. With their electrons kept, their levels moved by 0.05 eV (root mean square; 3% of r²SCAN's gap). With the hydroxyl, 13 r²SCAN levels differed in VASP by 0.02 eV (2% of the gap), and 11 lay on average 0.57 eV over the RPA's, HSE06's 0.36 over, DD-PBE0's 0.04 under and HISS's 0.06 over (19, 12, 1 and 2% of G₀W₀'s gap). The correction for images puts its whole charge at the H, which by a model of two point charges lowers its level by about 0.02 eV.", "lab_check": "We found no measured thermodynamic level or formation energy of this defect in an amorphous film, so those and their trends with composition are unchecked. r²SCAN and HSE06 make H a shallow donor in crystalline ZnO, In₂O₃ and β-Ga₂O₃, as H or muonium is observed to be, while DD-PBE0 and HISS put its (+1/−1) level 0.3 eV under β-Ga₂O₃'s conduction edge. In dense amorphous InGaZnO₄ each method makes the lowest H⁺ stabler than the lowest H⁻ up to the conduction edge, in all eight cells, and in HSE06 no neutral atom was stable at any of 58 sites, as measured carriers and muons imply. A hydroxyl beside two trapped electrons, which was searched after that check, is stabler than the cell's lowest H⁺ at the edge in one of them in DD-PBE0 and HISS, and in none in r²SCAN or HSE06. With no bar set, H⁻'s filled level there (at the 50 or so sites where it stood out from the valence band) was on average 27% shallower in HSE06 than a measured state that grows with H but may be OH's, and 3 to 6% deeper in HISS and DD-PBE0. Five of hydrogen's harmonic wavenumbers in crystalline ZnO and In₂O₃ were 5.3% from measured ones in r²SCAN (root mean square, with the stretches' anharmonicity taken out), which just misses our bar of 5%. HSE06's gap of amorphous InGaZnO₄ is 21% under measured ones, and DD-PBE0's and HISS's are 8 to 9% over.", "cell": {"atoms": "In36 Ga18 Zn18 O99", "side_Å": 13.0, "film's_density_g/cm³": 6.1}, "site": "cell 3, site 146, an O that was chosen at random, apart from its cell's others", "cell's_gap_eV": {"r²SCAN": 1.32, "HSE06": 2.39, "DD-PBE0": 3.25, "HISS": 3.36, "HSE06, relaxed": 2.46}, "calculated_static_permittivity_in_the_correction": 13.8, "charges": [{"charge": "+1", "starting_structures": "55, of which 12 went to another place or bonding", "hydrogen_is": "a hydroxyl", "hydrogen": [{"nearest_O_Å": 0.997, "next_O_Å": 1.73, "between_those_O_Å": 2.72, "nearest_O's_metals": "Zn at 2.06 Å (5 O), Ga at 2.08 Å (5 O), In at 2.12 Å (6 O)", "Bader_charge_e": 0.62}], "from_the_chosen_site_Å": 2.74, "film's_change": {"furthest_move": "O by 0.88 Å", "move_over_0.5_Å": "1 O and 1 Zn", "bonds_broken": "1 Zn–O", "bonds_made": "1 Ga–O"}, "atoms_within_3.5_Å_xyz": "H 0.00 0.00 0.00; O -0.07 0.72 -0.69; O 0.20 -1.41 0.98; O -2.07 0.68 1.12; Zn -1.04 -0.30 -2.20; Ga -1.50 2.05 0.03; In 1.94 1.23 -1.15; Ga 2.01 -1.71 0.70; O 2.47 -0.82 -0.85; In -1.09 -0.65 2.51; O -2.21 -1.39 -1.21; In -1.01 -2.80 -0.15; O 2.47 1.69 0.90; O 0.08 1.08 3.10; O -2.48 1.60 -1.49; O -0.38 3.38 0.66", "H's_wavenumbers_cm⁻¹": [3089, 1120, 1049], "formation_energy_eV": {"r²SCAN": -1.14, "HSE06": -0.97, "DD-PBE0": -0.61, "HISS": -0.61, "HSE06, relaxed": -0.88}, "of_which_the_images'_correction_in_r²SCAN_eV": 0.1}, {"charge": "0", "searched_without": "any start from the hydroxyl beside trapped electrons, which with one electron may be a form too, and the lowest", "starting_structures": "2, of which 1 trapped their charge elsewhere in the film and 1 gave electrons to the conduction band", "no_form": "r²SCAN found none here, and the hybrids weren't tried."}, {"charge": "−1", "searched_as": "H⁻ on metal", "starting_structures": "45, of which 5 went to another place or bonding and 12 gave electrons to the conduction band", "hydrogen_is": "H on metal", "hydrogen": [{"nearest_O_Å": 2.546, "its_metals": "Zn at 1.61 Å (3 O), Zn at 1.73 Å (3 O)", "Bader_charge_e": -0.44}], "from_the_chosen_site_Å": 3.07, "film's_change": {"furthest_move": "O by 1.50 Å", "move_over_0.5_Å": "7 O, 2 Zn and 1 In", "bonds_broken": "5 In–O and 5 Zn–O", "bonds_made": "6 In–O, 1 Ga–O and 4 Zn–O"}, "atoms_within_3.5_Å_xyz": "H 0.00 0.00 0.00; Zn 0.31 -1.05 -1.19; Zn -0.17 1.64 -0.50; O -1.30 1.86 1.16; In -0.85 0.29 2.47; O -2.42 -0.49 1.21; Ga -2.71 0.91 -0.03; O 1.85 -2.10 -0.63; O -1.85 1.69 -1.53; O 1.26 -0.23 -2.71; O 1.38 2.59 -0.91; O -0.93 -2.58 -1.40; Zn -2.48 -2.02 -0.15; Zn 2.43 1.19 -1.98; O 1.30 2.58 1.83; O 1.04 0.02 3.31", "H's_wavenumbers_cm⁻¹": [1663, 1018, 500], "formation_energy_eV": {"r²SCAN": 0.99, "HSE06": 0.78, "DD-PBE0": 0.4, "HISS": 0.3, "HSE06, relaxed": 0.75}, "of_which_the_images'_correction_in_r²SCAN_eV": 0.06}, {"charge": "−1", "searched_as": "a hydroxyl beside two trapped electrons", "starting_structures": "99, of which 58 gave electrons to the conduction band, 16 went to another place or bonding and 5 trapped their charge elsewhere in the film", "hydrogen_is": "a hydroxyl", "hydrogen": [{"nearest_O_Å": 0.979, "next_O_Å": 1.97, "between_those_O_Å": 2.92, "nearest_O's_metals": "Ga at 1.93 Å (5 O), In at 2.08 Å (6 O)", "Bader_charge_e": 0.61}], "trapped_electrons": {"of_the_highest_filled_level": "In with 4 O has 21% (and gains 0.63 e), Zn with 3 O has 18% (and gains 0.37 e)", "closest_of_those_metals": "In–Zn at 2.73 Å, against 3.47 in the perfect film"}, "from_the_chosen_site_Å": 3.28, "film's_change": {"furthest_move": "Zn by 1.81 Å", "move_over_0.5_Å": "3 Zn and 5 O", "bonds_broken": "2 In–O and 4 Zn–O", "bonds_made": "1 In–O and 3 Zn–O"}, "atoms_within_3.5_Å_xyz": "H 0.00 0.00 0.00; O 0.44 0.86 0.15; O -1.32 -1.45 -0.15; Ga -0.87 1.91 1.12; O -1.40 0.51 2.20; O -2.09 1.64 -0.22; In 2.51 1.02 0.06; In -2.86 -0.18 0.48; Zn -1.14 -1.74 -2.07; O 0.87 -1.82 2.33; In -0.32 -2.96 1.01; Zn 1.29 -0.51 -2.96; O 3.12 -0.99 0.46; O 2.70 0.30 -1.91; O 0.80 -2.48 -2.24", "H's_wavenumbers_cm⁻¹": [3454, 1121, 640], "trapped_electrons'_Kohn–Sham_level_eV": {"r²SCAN": -0.12, "HSE06": -0.62, "DD-PBE0": -1.38, "HISS": -1.06}, "formation_energy_eV": {"r²SCAN": 0.91, "HSE06": 0.63, "DD-PBE0": 0.26, "HISS": 0.21}, "of_which_the_images'_correction_in_r²SCAN_eV": 0.1, "relaxed_at_+1,_in_r²SCAN_at_the_lower_cutoff": {"over_the_form_given_at_+1_eV": 0.74, "film's_furthest_atom_from_its_first_place_Å": 2.06}}], "level_(+1/−1)_from_the_conduction_edge_eV": {"r²SCAN": 1.02, "HSE06": 0.8, "DD-PBE0": 0.43, "HISS": 0.41}, "that_level_with_each_form_at_−1_eV": {"searched as H⁻ on metal": {"r²SCAN": 1.06, "HSE06": 0.88, "DD-PBE0": 0.5, "HISS": 0.45, "HSE06, relaxed": 0.82}, "searched as a hydroxyl beside two trapped electrons": {"r²SCAN": 1.02, "HSE06": 0.8, "DD-PBE0": 0.43, "HISS": 0.41}}, "stable_charge_at_the_conduction_edge,_before_any_hop": {"r²SCAN": "+1", "HSE06": "+1", "DD-PBE0": "+1", "HISS": "+1"}, "those_methods_agree_on_it": true, "notes": ["In the first form at −1, the film doesn't go back once the defect is undone, but in r²SCAN stays 1.13 eV over where it began.", "In the second form at −1, in r²SCAN, the highest filled level lies over the conduction edge or within 0.3 eV of it, so in a larger cell the band may take its electrons.", "In the second form at −1, relaxing in HSE06 led to another structure, with a move of 0.7 Å, so that has no value.", "In the second form at −1, the film doesn't go back once the defect is undone, but in r²SCAN stays 1.33 eV over where it began."], "note_on_the_runs": "A run of rough relaxations has up to four, with the time of all and the steps of the longest.", "run_times": ["rough r²SCAN relaxations of a search, in our DFT code, 32 runs (171 to 172 atoms): 52 to 608 s each on 8 vCPUs (AMD EPYC).", "relaxations with a learned potential, and not DFT, 2 runs (172 atoms): 7 to 8 s each on one shared H100.", "r²SCAN relaxation and single point, in our DFT code, 7 runs (171 to 172 atoms): 214 to 324 s each on 8 vCPUs (AMD EPYC).", "single points in HSE06, DD-PBE0, HISS, with the search for lower states, in our DFT code, 3 runs (171 to 172 atoms): 40 to 50 s each on one H200.", "HSE06 relaxation and single point, in our DFT code, 3 runs (171 to 172 atoms): 24 to 31 s each on one H200.", "r²SCAN force constants by finite differences, in our DFT code, 3 runs (172 atoms): 312 to 654 s each on 8 vCPUs (AMD EPYC).", "the molecule H₂ in each method, in our DFT code (2 atoms): 179 s on 8 vCPUs (AMD EPYC).", "rough r²SCAN relaxations of a search, in our DFT code, 27 runs (171 to 172 atoms): 194 to 3,248 s each on 4 vCPUs (AMD EPYC, Intel Xeon).", "single points in HSE06, DD-PBE0, HISS, with the search for lower states, in our DFT code (172 atoms): 67 s on one H100.", "HSE06 relaxation and single point, in our DFT code (172 atoms): 32 s on one H100.", "single points in r²SCAN, HSE06, DD-PBE0, HISS, with the search for lower states, in our DFT code (171 atoms): 134 s on one H200.", "single points in HSE06, with the search for lower states, in our DFT code (171 atoms): 36 s on one H200."]}